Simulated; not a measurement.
{"material": "amorphous SiO₂/largely crystalline HfO₂ with an oxide layer of 50% Dy and 50% Y", "family": "dipole layers between amorphous silica and largely crystalline hafnia", "design": {"dopant": "Dy", "codopant": "Y", "share": 50}, "added_cations_1e14_per_cm2": {"Dy": 3.63, "Y": 3.63}, "method": "Learned potentials made this structure. NEP89 quenched the two films, and PET-MAD relaxed them, and then, with every mass set to 25 u, melted the middle of the stack at 5000 K, held it at 3200 K for 4.5 ps, cooled it to 1400 K in 9 ps and then to 100 K, and relaxed it. r²SCAN in our DFT code at 500 eV (PAW, Γ point, dipole correction) then relaxed it for up to 12 steps, towards 0.12 eV/Å. Atoms tagged 0 stayed where the potentials put them, and those tagged 2 moved as one body. The undoped stacks' and crystalline oxides' values were calculated beforehand in our DFT code, with the same PAW files. A threshold shift is the vacuum step of a blank, which is the same stack with a layer of HfO₂, less this stack's. The learned potential is poor for open 4f shells, so it melted Y in place of Dy, and only the DFT relaxation tells the two apart. There Dy is trivalent, with its 4f electrons held in the core, so their levels are left out of the gap.", "check_against_measurements": "This method missed its check: for six elements, differences between mean shifts were 0.32 V off, where 0.25 was allowed and predicting no change gives 0.44. That supports a large change's direction, and not its size. The other quantities are unchecked. Measured with Dy alone, in other stacks: about −0.25 V from a 1 nm cap, of which an unknown share reached the interface (Van Elshocht et al., Journal of Vacuum Science and Technology B 27, 209, 2009). Measured with Y alone, in other stacks: −0.14 V for 0.1 nm of its oxide, and −0.22 V for 0.7 nm (Zheng et al., IEEE Transactions on Electron Devices, 2022).", "limits": "There is no silicon channel, gate metal or fixed charge, and the layer was put at the interface by hand. The potentials have no explicit long-range electrostatics. PET-MAD's energies favour large dipoles more than r²SCAN's do, so it probably exaggerates differences between layers. The slab's free faces can set its gap. The melt's height is fixed by an assumed volume for each oxide, which the added thickness mostly repeats.", "note": "This is one small glass. Its step scatters from glass to glass by 0.6 to 1.2 V, depending on the layer, so only the mean of many is a prediction. A state's shares are as our DFT code divides it among the atoms, and another division would give other shares.", "caution": "Some of these results are doubtful; see the notes after them.", "zero_of_the_shifts": "The blank only adds HfO₂ to HfO₂, which should shift nothing, yet its vacuum step lies 0.26 ± 0.05 V from that of the stack with no layer, for an unknown cause. So the zero of these shifts is unsure by about that much, and those from the blank were mostly more negative than the measured ones.", "threshold_shift_of_all_cells_V": {"mean": -0.301, "standard_error": 0.07, "cells": 128, "mean_from_the_stack_with_no_layer": -0.036}, "r2SCAN": {"vacuum_step_hafnia_less_silica_eV": -1.7, "slab_gap_eV": 4.3, "highest_filled_state_shares": {"O": 0.96, "Si": 0.03, "Hf": 0.0, "Dy": 0.01, "Y": 0.0}, "lowest_empty_state_shares": {"O": 0.39, "Si": 0.0, "Hf": 0.61, "Dy": 0.0, "Y": 0.0}, "threshold_shift_V": 0.361, "largest_force_left_eV_per_angstrom": 0.234, "dopants": {"Dy": {"effective_coordination_number": 5.17, "oxygen_bond_angstrom": 2.238, "share_of_its_oxygens_on_Si": 0.55, "share_of_its_oxygens_on_Hf": 0.65}, "Y": {"effective_coordination_number": 5.84, "oxygen_bond_angstrom": 2.296, "share_of_its_oxygens_on_Si": 0.41, "share_of_its_oxygens_on_Hf": 0.73}}, "Si_O_Si_bridges": 40, "oxygens_on_one_Si": 16, "O_O_bonds": 0}, "structure_from_the_learned_potentials": {"cell_angstrom": [10.5, 10.5, 30.0], "elements": "O Si O O O O Si O O O Si O O O Si O O Si O Si O Si O O O Si O Si Si O Si Si O O O O Si O O O O O Si O O O O O Si Si Si Si O O O O O O O O Si O O Si Si Si O O Si O Si O Hf O O O Hf Hf Hf O O O Hf Hf O O O Hf Hf O O Hf O O O O Hf O O Hf Hf Hf O O O O O O Hf O Hf O O O O O Hf O Hf Hf O Hf O Hf O O O O O O Hf O Hf O O O O O Hf Hf O O O O Dy O O Y Dy O O O O O O O Y O Y Y Dy O Dy O", "tags": "10101111011001011011101010001011110111000010000100101010010000010110110022222221112212211212111112211222112221112121212121212121221122121211121111111111111111111111", "positions_angstrom": [[5.31, 8.202, 13.685], [9.276, 6.598, 9.13], [2.858, 0.09, 11.738], [2.996, 5.014, 5.412], [7.081, 2.42, 11.274], [4.487, 8.598, 11.3], [7.889, 6.171, 11.964], [1.125, 1.997, 11.309], [1.563, 6.036, 7.143], [8.708, 6.165, 10.566], [1.276, 0.449, 11.935], [9.256, 2.443, 7.697], [2.486, 1.594, 9.137], [6.776, 7.319, 15.546], [8.118, 1.306, 7.586], [7.73, 10.325, 11.28], [4.044, 6.152, 12.18], [5.619, 5.34, 8.684], [0.412, 3.806, 14.867], [4.061, 10.061, 10.767], [5.65, 4.874, 14.843], [3.418, 9.474, 7.666], [10.383, 10.225, 16.158], [8.483, 7.932, 8.611], [5.696, 9.884, 15.742], [4.455, 5.193, 6.115], [5.246, 6.572, 5.753], [1.819, 4.564, 6.48], [6.381, 8.771, 14.785], [4.248, 5.209, 7.773], [1.167, 0.095, 15.205], [1.74, 2.82, 10.019], [2.789, 4.006, 10.629], [6.295, 5.48, 17.17], [0.328, 7.123, 9.076], [0.217, 9.943, 11.314], [5.061, 7.457, 12.241], [8.575, 4.428, 15.778], [0.644, 3.569, 8.984], [4.739, 2.2, 7.83], [10.146, 8.079, 6.702], [4.772, 8.794, 7.091], [5.624, 6.127, 15.816], [6.522, 4.073, 8.164], [7.016, 1.912, 6.552], [3.622, 9.763, 9.269], [6.17, 6.789, 8.211], [5.291, 0.608, 10.716], [5.922, 2.996, 7.073], [5.887, 7.631, 6.838], [6.884, 0.974, 10.55], [8.675, 8.676, 7.186], [10.052, 6.674, 16.545], [8.685, 10.321, 7.234], [0.818, 0.252, 13.587], [0.257, 4.085, 6.377], [2.465, 3.141, 7.001], [7.471, 4.684, 12.469], [2.119, 8.528, 7.52], [7.323, 1.287, 9.001], [10.026, 3.853, 7.83], [3.101, 0.407, 6.934], [5.366, 3.873, 5.813], [4.116, 4.735, 11.305], [0.922, 7.451, 7.582], [6.492, 3.338, 12.449], [4.913, 3.661, 12.199], [9.201, 5.213, 8.231], [9.713, 3.182, 15.752], [5.207, 5.197, 10.194], [3.167, 1.871, 7.681], [7.318, 8.254, 6.348], [9.758, 2.461, 23.058], [8.403, 9.464, 24.518], [3.152, 5.96, 24.528], [8.402, 5.96, 24.52], [9.77, 5.959, 23.051], [7.101, 4.208, 24.157], [9.77, 9.462, 23.049], [9.511, 5.989, 21.049], [2.318, 9.448, 15.609], [4.552, 7.811, 19.034], [1.856, 7.71, 24.158], [7.107, 7.711, 24.149], [1.607, 2.388, 20.736], [8.344, 0.724, 22.568], [5.953, 2.462, 24.586], [8.276, 0.549, 20.459], [8.605, 7.77, 20.527], [3.094, 4.203, 22.577], [9.762, 7.633, 18.893], [1.848, 0.712, 24.165], [9.425, 4.741, 18.704], [4.328, 9.559, 20.94], [1.814, 6.108, 20.088], [7.832, 9.432, 14.465], [2.337, 7.373, 15.991], [0.7, 2.461, 24.588], [5.623, 4.208, 22.773], [5.315, 2.413, 18.719], [2.748, 4.146, 20.427], [4.518, 5.961, 23.056], [0.374, 4.208, 22.775], [5.962, 5.966, 24.578], [9.338, 0.687, 18.72], [4.216, 2.344, 20.729], [3.107, 7.713, 22.574], [5.622, 0.715, 22.773], [4.506, 2.462, 23.065], [3.996, 4.078, 18.86], [2.895, 0.702, 20.378], [4.179, 5.895, 20.984], [5.964, 9.459, 24.579], [4.276, 0.412, 18.637], [5.633, 7.712, 22.762], [7.266, 8.987, 17.933], [7.101, 0.713, 24.157], [1.78, 7.814, 17.961], [4.518, 9.462, 23.057], [0.66, 5.983, 18.322], [3.144, 2.464, 24.546], [3.026, 7.747, 20.401], [8.345, 4.202, 22.569], [8.34, 4.465, 20.304], [0.711, 5.964, 24.582], [9.248, 2.518, 20.686], [3.152, 9.464, 24.53], [1.625, 0.967, 18.659], [0.374, 0.715, 22.774], [3.093, 0.724, 22.579], [0.22, 2.355, 19.121], [4.248, 6.899, 16.029], [1.849, 4.208, 24.164], [8.394, 2.462, 24.537], [1.86, 9.382, 20.28], [0.385, 7.711, 22.765], [8.686, 2.009, 15.325], [8.358, 7.713, 22.564], [5.742, 9.483, 19.275], [6.838, 3.366, 15.615], [6.552, 0.947, 19.596], [0.71, 9.458, 24.581], [7.142, 9.232, 20.674], [9.654, 9.543, 20.898], [5.372, 5.724, 19.171], [7.371, 6.403, 19.668], [10.472, 2.736, 17.114], [8.129, 6.866, 17.436], [3.904, 0.414, 16.412], [1.431, 7.0, 14.337], [6.562, 7.069, 11.759], [6.729, 2.052, 17.145], [4.236, 2.502, 16.86], [8.883, 6.948, 12.995], [2.049, 1.404, 15.609], [1.418, 3.983, 18.79], [8.102, 0.25, 16.536], [6.553, 2.566, 13.864], [10.191, 5.901, 14.544], [0.48, 9.511, 18.506], [2.193, 3.382, 16.638], [1.903, 5.512, 16.764], [9.059, 9.327, 12.507], [6.595, 3.796, 19.598]]}, "structure_after_r2SCAN": {"cell_angstrom": [10.5, 10.5, 30.0], "elements": "O Si O O O O Si O O O Si O O O Si O O Si O Si O Si O O O Si O Si Si O Si Si O O O O Si O O O O O Si O O O O O Si Si Si Si O O O O O O O O Si O O Si Si Si O O Si O Si O Hf O O O Hf Hf Hf O O O Hf Hf O O O Hf Hf O O Hf O O O O Hf O O Hf Hf Hf O O O O O O Hf O Hf O O O O O Hf O Hf Hf O Hf O Hf O O O O O O Hf O Hf O O O O O Hf Hf O O O O Dy O O Y Dy O O O O O O O Y O Y Y Dy O Dy O", "tags": "10101111011001011011101010001011110111000010000100101010010000010110110022222221112212211212111112211222112221112121212121212121221122121211121111111111111111111111", "positions_angstrom": [[5.26, 8.283, 13.683], [9.276, 6.598, 9.13], [2.917, 0.066, 11.724], [2.996, 5.014, 5.412], [7.156, 2.198, 11.407], [4.563, 8.531, 11.238], [7.938, 6.056, 12.01], [1.179, 2.032, 11.29], [1.563, 6.036, 7.143], [8.678, 6.209, 10.562], [1.379, 0.544, 12.014], [9.256, 2.443, 7.697], [2.486, 1.594, 9.137], [6.872, 7.567, 15.432], [8.118, 1.306, 7.586], [7.692, 10.081, 11.001], [4.061, 6.121, 12.206], [5.619, 5.34, 8.684], [0.613, 4.112, 14.594], [4.092, 10.008, 10.761], [5.846, 5.199, 14.461], [3.418, 9.474, 7.666], [10.675, 10.6, 16.091], [8.483, 7.932, 8.611], [5.918, 10.106, 15.558], [4.455, 5.193, 6.115], [5.246, 6.572, 5.753], [1.819, 4.564, 6.48], [6.478, 8.951, 14.593], [4.248, 5.209, 7.773], [1.498, 0.513, 15.221], [1.761, 2.838, 10.0], [2.804, 4.043, 10.588], [6.523, 5.528, 16.849], [0.328, 7.123, 9.076], [0.273, 9.983, 11.565], [5.085, 7.429, 12.262], [8.745, 4.764, 15.51], [0.644, 3.569, 8.984], [4.739, 2.2, 7.83], [10.146, 8.079, 6.702], [4.772, 8.794, 7.091], [5.798, 6.3, 15.58], [6.522, 4.073, 8.164], [7.016, 1.912, 6.552], [3.622, 9.763, 9.269], [6.17, 6.789, 8.211], [5.297, 0.575, 10.709], [5.922, 2.996, 7.073], [5.887, 7.631, 6.838], [6.887, 0.866, 10.511], [8.675, 8.676, 7.186], [10.132, 7.172, 16.315], [8.685, 10.321, 7.234], [1.194, 0.649, 13.64], [0.257, 4.085, 6.377], [2.465, 3.141, 7.001], [7.514, 4.54, 12.352], [2.119, 8.528, 7.52], [7.323, 1.287, 9.001], [10.026, 3.853, 7.83], [3.101, 0.407, 6.934], [5.366, 3.873, 5.813], [4.138, 4.732, 11.284], [0.922, 7.451, 7.582], [6.492, 3.238, 12.431], [4.936, 3.582, 12.077], [9.201, 5.213, 8.231], [9.87, 3.542, 15.466], [5.229, 5.256, 10.2], [3.167, 1.871, 7.681], [7.318, 8.254, 6.348], [9.81, 2.995, 22.702], [8.455, 9.999, 24.163], [3.204, 6.495, 24.173], [8.454, 6.494, 24.164], [9.822, 6.494, 22.696], [7.153, 4.742, 23.802], [9.822, 9.996, 22.694], [9.486, 6.533, 20.705], [2.732, 9.95, 15.607], [4.606, 8.367, 18.69], [1.908, 8.244, 23.802], [7.16, 8.245, 23.794], [1.656, 2.934, 20.466], [8.396, 1.259, 22.212], [6.005, 2.997, 24.23], [8.303, 1.07, 20.138], [8.53, 8.306, 20.145], [3.146, 4.737, 22.221], [9.833, 8.076, 18.63], [1.9, 1.247, 23.81], [9.409, 5.266, 18.387], [4.385, 10.112, 20.574], [1.844, 6.591, 19.872], [7.907, 9.528, 14.1], [2.673, 7.879, 15.902], [0.752, 2.995, 24.232], [5.675, 4.742, 22.418], [5.399, 2.936, 18.449], [2.783, 4.674, 20.124], [4.57, 6.495, 22.7], [0.426, 4.742, 22.419], [6.014, 6.5, 24.222], [9.371, 1.197, 18.403], [4.268, 2.881, 20.386], [3.159, 8.247, 22.218], [5.674, 1.249, 22.418], [4.558, 2.996, 22.709], [3.942, 4.546, 18.464], [2.946, 1.232, 20.058], [4.27, 6.403, 20.58], [6.016, 9.993, 24.224], [4.353, 0.998, 18.204], [5.685, 8.246, 22.406], [7.443, 9.382, 17.826], [7.153, 1.248, 23.801], [1.927, 8.253, 17.84], [4.57, 9.997, 22.702], [0.699, 6.48, 18.08], [3.196, 2.998, 24.19], [3.056, 8.257, 20.021], [8.397, 4.736, 22.214], [8.323, 5.004, 20.004], [0.763, 6.498, 24.226], [9.269, 3.042, 20.369], [3.204, 9.998, 24.174], [1.644, 1.457, 18.46], [0.426, 1.249, 22.419], [3.145, 1.259, 22.223], [0.255, 2.848, 18.845], [4.446, 6.928, 16.187], [1.902, 4.742, 23.809], [8.447, 2.997, 24.181], [1.92, 9.905, 20.058], [0.437, 8.246, 22.409], [8.831, 2.343, 15.111], [8.41, 8.247, 22.208], [5.781, 10.036, 18.963], [6.939, 3.669, 15.495], [6.549, 1.491, 19.4], [0.762, 9.992, 24.225], [7.122, 9.791, 20.431], [9.675, 10.042, 20.52], [5.317, 6.257, 18.653], [7.321, 6.859, 19.351], [10.624, 3.186, 16.856], [8.257, 7.11, 17.187], [4.388, 1.127, 15.929], [1.757, 7.615, 14.258], [6.63, 7.022, 11.937], [6.813, 2.19, 16.894], [4.635, 3.25, 16.42], [9.017, 6.798, 12.977], [2.315, 1.877, 15.605], [1.418, 4.519, 18.529], [8.29, 0.559, 16.291], [6.406, 2.605, 13.922], [10.641, 6.255, 14.459], [0.519, 9.986, 18.344], [2.404, 3.904, 16.508], [1.86, 6.013, 16.428], [8.989, 9.072, 12.214], [6.58, 4.326, 19.296]]}, "notes_on_the_results": {"known_limit": "Where our DFT code holds a lanthanide's 4f shell in the core, it uses pslibrary's PAW files with an added f projector. That projector was set by agreement with VASP, so a repeat in VASP isn't wholly independent. "}, "run_times": ["melt and quench of 2 cells with the learned potential PET-MAD, 64 runs (164 atoms): 2,441 to 5,552 s each on 4 vCPUs (AMD EPYC, Intel Xeon).", "r²SCAN relaxation in our DFT code, 128 runs (164 atoms): 108 to 2,228 s each on 16 vCPUs (AMD EPYC, Intel Xeon).", "HSE06 single point in our DFT code, 4 runs (164 atoms): 458 to 1,429 s each on 16 vCPUs (AMD EPYC, Intel Xeon)."]}